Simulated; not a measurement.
{"step": "CH3CH(CH3)NCHCNCH(CH3)CH3* → CH3CH(CH3)NCHCNC(CH3)CH3* + H*", "face": "NiSi₂(111)", "about": "Part of a network of reactions for the thermal atomic layer deposition of NiSi2 on itself. The slab was cut from the crystal at rev-vdW-DF2's lattice (a = 5.437 Å), and is 10.9 Å thick, with its lowest 50% of atoms held and Si outermost. In rev-vdW-DF2 it had the lowest surface energy of 18 endings of 9 low-index faces that aren't polar, each in its smallest cell, at chemical potentials midway between those of the film's equilibria with its two neighbouring solids. In rev-vdW-DF2's tests of this slab with Cl, CO and an adatom, a finer k-mesh than the energies' moved an energy of adsorption by up to 0.02 eV (2.5%), a wider cell (where the site was the same) by 0.009 eV (1.1%), and more held layers by 0.01 eV (1.2%), where the percentages are of those energies' mean size.", "method": "Plane-wave PAW DFT in our DFT code. rev-vdW-DF2 made the structures and vibrations, from starts that learned potentials proposed, and r²SCAN+rVV10, optB88-vdW and RPBE are single points on those structures. optB88-vdW is close kin to rev-vdW-DF2, so their agreement shows little, and RPBE has no dispersion, so it binds large fragments too weakly. A star marks what is adsorbed. Each fragment is alone in its cell on a clean face, where a film that grows is crowded and rough. Energies are electronic, with no zero-point energy unless they say so. The slab is Ni48Si96, with its lowest 72 atoms held, in a cell of 1.54 nm² by 27.5 Å, with a dipole correction. Its k-mesh is 2×2 shifted for structures and 2×2 shifted for energies, which are extrapolated from a Gaussian smearing of 0.2 eV. Each energy had a search for lower electronic states. rev-vdW-DF2's also tested for a magnet, and the other methods have spin only where it found one. Wavenumbers are with the slab held still, so by the reduced mass the stretch of a bond to one of its atoms is too low, by up to about half where that atom is much the lighter. Reactants and products are each at their lowest found, and apart, from runs that aren't among those timed here. Atoms count as bonded within 1.22 times the sum of their covalent radii plus 0.1 Å, and hollows of different stacking aren't told apart.", "search": "The learned potential PET-MAD began 18 scans and 40 guesses with the bonds half made, and refined the lowest, which it also tried at 24 other places. Another learned potential climbed from 32 copies of the lowest tops. DFT tried 2 of the lowest paths, and a lower one may exist. Moves between sites and conformers are taken to be faster than the step. One calculator jumped between all these structures, which is the likely cause of any warning on its trajectory's energy.", "known_errors": ["Against 15 barriers of small molecules on Ru, Rh, Ir and NiAl, derived from measurements (three are those of functionals that match molecular beams, one of them RPBE), the mean absolute error was 0.41 eV (46% of the mean size) in rev-vdW-DF2, 0.50 (55%) in r²SCAN+rVV10, 0.35 (39%) in optB88-vdW and 0.16 (18%) in RPBE. On average rev-vdW-DF2 put the 7 from the gas 0.56 eV (77%) too low, the 5 splittings on the surface 0.29 eV (31%) too low and the 3 recombinations 0.28 eV (22%) too high. In rev-vdW-DF2, 29 differences between them of over 0.2 eV (0.87 on average) were 58% off, and 86% had the right sign. So rev-vdW-DF2 missed our pass mark (0.2 eV and 25%, with differences under 50% off and 85% right in sign). RPBE met it. Trends between faces are barely tested. No measured case had a halogen, a precursor or a large ligand, or was on Mo or a silicide.", "A random 162 steps were searched again on PET-MAD alone, about three times as hard and from another seed. In rev-vdW-DF2 its top was over 0.1 eV lower (about 14% of a typical barrier) in 24, and that much higher in 11. Only 10 of the lower ones were converged saddles that lead to the products, and those were at most 0.5 eV lower.", "As a test of the program alone, VASP made r²SCAN+rVV10 single points on the same structures for 1099 steps of smaller fragments without spin. Its barriers differed from our DFT code's by a mean 0.004 eV (0.6% of their mean size), and by at most 0.03."], "outcome": "The top is a saddle that was converged on DFT's forces, with a negative curvature along its mode. DFT relaxations from its two sides gave the structures before and after it. Those could stop at 0.05 eV/Å, so either may be a shelf and no true minimum.", "top_above_the_reactants_eV": {"rev-vdW-DF2": 0.66, "r²SCAN+rVV10": 0.67, "optB88-vdW": 0.69, "RPBE": 0.74, "range": "0.08 eV, 12% of their mean size (0.03 eV without RPBE)"}, "reaction_energy_eV": {"rev-vdW-DF2": 0.33, "r²SCAN+rVV10": 0.28, "optB88-vdW": 0.33, "RPBE": 0.43, "range": "0.15 eV, 44% of their mean size (0.05 eV without RPBE)", "signs": "agree"}, "rates": {"about": "By transition-state theory, at kT/h over the highest in free energy of the top and the two sides, with no tunnelling, diffusion or count of equivalent paths. Where two fragments meet, a constant is per site, and is to be multiplied by both coverages. The adsorbate's atoms vibrate harmonically on a rigid slab, with imaginary modes and those under 50 cm⁻¹ raised to that, which understates the entropy of what is loosely bound.", "°C": [200, 300, 400], "forward": {"rev-vdW-DF2_zero_point_change_to_the_top_eV": -0.18, "rev-vdW-DF2_prefactor_over_the_top_at_300_°C_per_s": "3.6e+12", "log10_rate_constant_per_s": {"rev-vdW-DF2": [7.3, 8.3, 9.0], "r²SCAN+rVV10": [7.3, 8.3, 9.0], "optB88-vdW": [7.0, 8.0, 8.8], "RPBE": [6.5, 7.6, 8.4], "range": [0.8, 0.7, 0.6], "range_without_RPBE": [0.3, 0.3, 0.2]}}, "backward": {"rev-vdW-DF2_zero_point_change_to_the_top_eV": -0.03, "rev-vdW-DF2_prefactor_over_the_top_at_300_°C_per_s": "1.6e+13", "log10_rate_constant_per_s": {"rev-vdW-DF2": [10.0, 10.6, 11.0], "r²SCAN+rVV10": [9.4, 10.1, 10.6], "optB88-vdW": [9.6, 10.3, 10.8], "RPBE": [10.2, 10.7, 11.1], "range": [0.8, 0.6, 0.5], "range_without_RPBE": [0.6, 0.5, 0.4]}}}, "in_rev-vdW-DF2": {"apart": {"CH3CH(CH3)NCHCNCH(CH3)CH3*": "N to 1 Si (×2); C to 1 Ni and 1 Si", "CH3CH(CH3)NCHCNC(CH3)CH3*": "C to 1 Si; N to 1 Si (×2); C to 1 Ni and 1 Si", "H*": "H to 1 Si"}, "along_the_path": {"before": {"eV_against_the_top_on_the_structures_mesh": -0.57, "parting_C5–H6_Å": 1.12, "bonded": "N to 1 Si (×2); C to 1 Ni and 1 Si"}, "top": {"eV_against_the_top_on_the_structures_mesh": 0.0, "parting_C5–H6_Å": 1.66, "bonded": "H to 1 Si; N to 1 Si (×2); C to 1 Ni and 1 Si"}, "after": {"eV_against_the_top_on_the_structures_mesh": -0.24, "parting_C5–H6_Å": 2.66, "bonded": "H to 1 Si; N to 1 Si (×2); C to 1 Ni and 1 Si"}}, "at_the_top": {"bonds_to_the_slab_Å": {"H6–Si(s)": [1.61], "N11–Si(s)": [1.87], "C12–Si(s)": [2.01], "C12–Ni(s)": [2.04], "N15–Si(s)": [1.83]}, "own_bonds_Å": {"C1–C5": 1.5, "C5–C7": 1.5, "C5–N11": 1.35, "N11–C12": 1.47, "C12–C13": 1.43, "C13–N15": 1.32, "N15–C16": 1.49, "C16–C18": 1.53, "C16–C22": 1.53}, "bader_charge_e": -1.92, "bader_charges_e": {"C1": 0.02, "C5": 0.49, "C7": 0.03, "N11": -1.37, "C12": -0.36, "C13": 0.55, "N15": -1.41, "C16": 0.33, "C18": 0.02, "C22": 0.02}, "work_function_eV": {"clean": 4.74, "with_it": 3.61}, "d_band_centre_of_the_bonded_atoms_when_clean_eV": -2.66, "largest_move_of_a_slab_atom_Å": 0.15, "wavenumbers_cm-1": "650i 51 79 99 100 135 142 152 189 191 198 214 229 238 252 277 301 388 410 426 452 471 508 600 638 702 787 825 840 851 906 908 924 927 977 986 1019 1074 1092 1115 1156 1182 1239 1261 1294 1304 1343 1348 1355 1366 1377 1409 1415 1419 1429 1432 1433 1441 1451 1474 1498 2904 2906 2917 2935 2941 2955 2991 2993 3002 3007 3016 3020 3027 3035", "structure_Å": "C1 0.00 0.00 2.96; H2 0.29 0.91 3.50; H3 0.04 -0.85 3.66; H4 0.73 -0.20 2.16; C5 -1.39 0.12 2.41; H6 -1.04 1.46 1.51; C7 -2.44 0.77 3.27; H8 -2.72 0.10 4.10; H9 -3.34 1.02 2.70; H10 -2.03 1.70 3.71; N11 -1.76 -0.84 1.54; C12 -3.13 -1.20 1.17; C13 -3.65 -2.18 2.07; H14 -3.40 -2.10 3.14; N15 -4.34 -3.24 1.67; C16 -4.97 -4.17 2.64; H17 -5.48 -4.92 2.00; C18 -6.02 -3.46 3.48; H19 -6.53 -4.18 4.13; H20 -5.56 -2.69 4.13; H21 -6.77 -2.97 2.84; C22 -3.90 -4.89 3.46; H23 -4.38 -5.66 4.08; H24 -3.17 -5.38 2.80; H25 -3.37 -4.20 4.13; Si(s) -0.91 2.06 0.02; Si(s) -0.89 -1.58 0.06; Ni(s) -3.11 -1.76 -0.79; Si(s) -4.18 0.15 0.11; Si(s) -4.30 -3.64 -0.11"}}, "notes": ["Whatever has over nine atoms other than H is in a wider cell than the rest. Each energy is taken against its own cell's clean slab."], "run_times": ["a search for a fragment's poses with the learned potential PET-MAD (169 atoms): 1,523 s on 16 vCPUs (AMD EPYC).", "a search for a step's saddles with the learned potential PET-MAD (169 atoms): 2,820 s on 16 vCPUs (Intel Xeon).", "rev-vdW-DF2 search for a saddle and its ends in our DFT code, with the learned potential PET-MAD choosing the steps (169 atoms): 4,647 s on 16 vCPUs (Intel Xeon).", "rev-vdW-DF2 relaxation of a slab in our DFT code (144 atoms): 56 s on 16 vCPUs (AMD EPYC).", "rev-vdW-DF2 single point on a slab in our DFT code, with a search for lower electronic states, 3 runs (144 to 169 atoms): 54 to 1,957 s each on 16 vCPUs (AMD EPYC, Intel Xeon).", "r²SCAN+rVV10 single point on a slab in our DFT code, with a search for lower electronic states, 2 runs (144 to 169 atoms): 182 to 441 s each on 16 vCPUs (AMD EPYC, Intel Xeon).", "optB88-vdW single point on a slab in our DFT code, with a search for lower electronic states, 2 runs (144 to 169 atoms): 44 to 120 s each on 16 vCPUs (AMD EPYC, Intel Xeon).", "RPBE single point on a slab in our DFT code, with a search for lower electronic states, 2 runs (144 to 169 atoms): 46 to 52 s each on 16 vCPUs (AMD EPYC, Intel Xeon).", "searches for saddles and their ends with a learned potential, and not DFT (169 atoms): 45 s on one shared H100.", "rev-vdW-DF2 force constants of an adsorbate by finite differences in our DFT code, 5 runs (169 atoms): 809 to 1,986 s each on 16 vCPUs (AMD EPYC, Intel Xeon)."]}